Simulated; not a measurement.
{"formula": "KCrF6", "space_group": "R-3", "property": "magnetic ordering temperature, exchange couplings and magnons", "method": {"name": "r²SCAN+U (U = 1 eV on Cr) fit to collinear orders' energies, with a classical Monte Carlo", "program": "The DFT code and UppASD 6.0.2", "known_error": "On oxides and fluorides with a U it was mostly too low, and came within a quarter of the measured ordering temperature for 7 of 9 in our first test but only 1 of 11 in a second, where it gave 0.1 to 2 times the measured one, and it was far too high for a ferromagnetic iodide."}, "notes": ["These values belong to the calculated collinear order, which may well not be the real one, and another order would have others.", "The couplings are from the energies of collinear orders, with the relaxed crystal held. 16 runs were made, in cells of up to 32 atoms. The k-meshes have 40 to 100 points.", "The magnons are from linear spin-wave theory without anisotropy.", "The Curie–Weiss temperature is much rougher than an ordering temperature, and can have the wrong sign where couplings compete.", "A coupling's neighbours are the number of such pairs that an atom of its first site has, on average.", "With the same couplings, quantum spins S would have mean-field and Curie–Weiss temperatures (S + 1)/S times as large as these classical ones.", "With a U the couplings and magnons may still be too strong. Classical spins order too low, which can hide that in the temperature.", "The remaining notes are on the crystal's structure and ground state.", "In our tests on five chlorides and bromides, the gap in r²SCAN with a U was up to 1.5 eV too narrow. We have tested no fluoride, whose gap may be several eV too narrow.", "r²SCAN+U can choose the wrong magnetic order, or give one to a crystal that really has none."], "caution": "The crystal's structure or ground state is in some doubt; see the notes after the results.", "structure": {"cell": {"a": 7.3, "c": 7.15}, "sites": [["K", "3a", 0, 0, 0], ["Cr", "3b", 0, 0, 0.5], ["F", "18f", 0.0704, 0.2232, 0.6431]], "relaxed_in": "r²SCAN+U (U = 1 eV on Cr)", "starting_structure": "a calculated one from the Materials Project"}, "values": {"curie_temperature_K": 1.4, "mean_field_temperature_K": 1.9, "curie_weiss_temperature_K": 1.9, "model_keeps_the_order": true, "magnon_bandwidth_meV": 1.7, "spin_wave_stiffness_meV_Å2": 4.2, "exchange_stiffness_pJ_per_m": 0.02, "mean_spins_with_what_they_induce_μB": {"Cr": 1.0}, "chief_couplings": [{"pair": "Cr–Cr", "distance_Å": 4.84, "neighbours": 6, "J_meV": 0.07}, {"pair": "Cr–Cr", "distance_Å": 6.36, "neighbours": 6, "J_meV": 0.01}]}, "ground_state": {"method": "r²SCAN+U", "program": "dft", "energy_above_hull_meV_per_atom": 0, "magnetic_order": "ferromagnetic", "kind_of_order_is_decided_in_this_method": false}, "notes_on_the_results": {"notes": ["They are fitted to E = −Σ J e·e over pairs of unit vectors, so a positive J favours parallel spins. There are 5 couplings, out to 8.8 Å, which take in those of longer bonds. Of the couplings, 3 are too small to tell from none, and taken as none. The fit misses the energies by 0.01 meV per spin, where those energies span 0.44 meV per spin.", "All of one atom's couplings add up to: Cr +0.49 meV.", "In the model this order is stable against every small turn, so no spiral, canting or other order lies lower.", "The remaining notes are on the crystal's structure and ground state.", "The magnetic order is undecided, since the lowest states are too close to rank with confidence."]}, "run_times": {"this_property": ["r²SCAN+U single point, 14 runs (spin-polarised): from 11 s (16 atoms, 100 k-points) to 31 s (32 atoms, 48 k-points) on 16 vCPUs, summing to 4.5 min.", "r²SCAN+U single point, 2 runs (16 atoms, 80 k-points, spin-polarised): 12 to 15 s each on 4 vCPUs (AMD EPYC).", "UppASD, classical Heisenberg Monte Carlo temperature scan with the model's ground state and spin waves (1 spin and 6 couplings per cell, supercells of some thousands of spins): 16 s on 16 vCPUs (Intel Xeon).", "Together these used 78 vCPU-minutes."]}}